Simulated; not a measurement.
{"formula": "GaRhS3", "space_group": "Pnma", "property": "Seebeck coefficient against doping and temperature", "of": {"carriers": "electrons"}, "method": {"name": "Boltzmann equation at a constant relaxation time, on HSE06's bands with spin–orbit coupling, as our own script fitted them to its levels and r²SCAN's", "program": "The DFT code and BoltzTraP2 26.3.1", "known_error": "In our only tests with gaps over 1 eV in r²SCAN, on three oxides and TiCoSb, whose gaps reach 2.2 eV, it fell short of all 14 measured coefficients, typically by a third."}, "notes": ["BoltzTraP2 interpolated the bands from 304 k-points that symmetry leaves distinct, and misses further points near the edges by about 2 meV.", "Each mass is that of one parabolic band with as many electrons and the same conductivity or Seebeck coefficient.", "The values without an axis are for grains of all orientations side by side.", "While one sign of carrier conducts, the coefficient depends on how the relaxation time changes with energy, and not on its length. The second set of values has scattering in proportion to the density of states, which in doped crystals missed measurements by more, nearly always falling short, and sometimes had the wrong sign.", "Doping only moves the Fermi level in the static crystal's bands, which is crude at 10²¹ per cm³. Phonon drag and polarons are left out, and whether the crystal can be so doped or so heated isn't calculated.", "The remaining notes are on the crystal's structure and ground state.", "The gap in r²SCAN is typically 20 to 30% too narrow, by our tests."], "caution": "Some of these results are doubtful; see the notes after them.", "structure": {"cell": {"a": 9.698, "b": 3.613, "c": 11.928}, "sites": [["Ga", "4c", 0.2435, 0.25, 0.204], ["Rh", "4c", 0.4058, 0.25, 0.8928], ["S", "4c", 0.2586, 0.25, 0.3941], ["S", "4c", 0.3997, 0.25, 0.6901], ["S", "4c", 0.4351, 0.25, 0.0913]], "relaxed_in": "r²SCAN", "starting_structure": "a guess, made by putting other elements into another crystal's structure, and relaxing or resizing it with learned potentials"}, "values": {"net_doping_per_cm3": [1e+18, 1e+19, 1e+20, 1e+21], "seebeck_coefficient_microvolt_per_K": {"300 K": [-641, -444, -255, -107], "600 K": [-750, -552, -356, -173], "900 K": [-801, -602, -405, -212]}, "seebeck_coefficient_with_scattering_by_density_of_states_microvolt_per_K": {"300 K": [-539, -342, -162, -34], "600 K": [-661, -463, -268, -97], "900 K": [-730, -532, -335, -151]}, "seebeck_coefficient_by_axis_microvolt_per_K": {"a": {"300 K": [-642, -444, -253, -97], "600 K": [-741, -543, -346, -162], "900 K": [-788, -590, -392, -198]}, "b": {"300 K": [-632, -435, -246, -98], "600 K": [-744, -546, -350, -169], "900 K": [-801, -603, -406, -215]}, "c": {"300 K": [-669, -472, -288, -142], "600 K": [-779, -581, -384, -193], "900 K": [-815, -617, -419, -221]}}, "conductivity_over_relaxation_time_1e18_per_ohm_m_s": {"300 K": [0.03, 0.29, 2.8, 22], "600 K": [0.021, 0.21, 2.0, 17], "900 K": [0.015, 0.15, 1.5, 14]}, "conductivity_over_relaxation_time_by_axis_1e18_per_ohm_m_s": {"a": {"300 K": [0.027, 0.27, 2.7, 20], "600 K": [0.018, 0.18, 1.8, 15], "900 K": [0.013, 0.13, 1.3, 11]}, "b": {"300 K": [0.047, 0.47, 4.5, 33], "600 K": [0.03, 0.3, 3.0, 25], "900 K": [0.022, 0.22, 2.2, 20]}, "c": {"300 K": [0.014, 0.14, 1.4, 15], "600 K": [0.013, 0.13, 1.3, 12], "900 K": [0.011, 0.11, 1.1, 10]}}, "fermi_level_above_the_conduction_band_bottom_eV": {"300 K": [-0.12, -0.06, 0.0, 0.1], "600 K": [-0.32, -0.2, -0.08, 0.06], "900 K": [-0.55, -0.37, -0.19, 0.0]}, "conductivity_mass_in_electron_masses": {"300 K": [0.95, 0.96, 0.99, 1.3], "600 K": [1.4, 1.4, 1.4, 1.6], "900 K": [1.9, 1.9, 1.9, 2.1]}, "seebeck_mass_in_electron_masses": {"300 K": [3.1, 3.1, 3.3, 3.9], "600 K": [3.7, 3.7, 3.7, 3.8], "900 K": [3.6, 3.6, 3.6, 3.5]}, "highest_power_factor_over_relaxation_time_1e10_W_per_m_K2_s": {"300 K": 26, "600 K": 52, "900 K": 61}, "doping_at_that_power_factor_per_cm3": {"300 K": 6e+20, "600 K": 1e+21, "900 K": 1e+21}, "seebeck_coefficient_at_that_power_factor_microvolt_per_K": {"300 K": -130, "600 K": -173, "900 K": -212}, "gap_of_these_bands_eV": 2.67}, "ground_state": {"method": "r²SCAN", "program": "dft", "energy_above_hull_meV_per_atom": 0, "magnetic_order": "none"}, "notes_on_the_results": {"notes": ["The bands are r²SCAN's, corrected by a fit to HSE06's own levels at 50 k-points. Near the edges the fit misses a point that is left out of it by about 17 meV, on average.", "The bands have a gap of 2.67 eV, against a gap of 1.71 eV in r²SCAN with spin–orbit coupling.", "Within 0.3 eV of their bottom, the conduction bands have minima at a point near k = (0.42, 0.24, 0) (2 valleys), at a point near k = (0.5, 0.25, 0) (2 valleys, 0.03 eV higher), at Γ (one valley, shared by 2 bands, 0.03 eV higher), at a point near k = (0.5, 0.25, 0) (2 valleys, shared by 2 bands, 0.10 eV higher) and further off at other points. Here k is in the reciprocal axes of the conventional cell. Near the valence band's top the fit misses one of HSE06's own levels by 89 meV. Valleys with a barrier of under 15 meV between them count as one.", "The highest power factor is sought among the dopings of 10¹⁷ to 10²¹ per cm³ that give the coefficient the carriers' own sign, and leave the Fermi level within 0.5 eV of the gap. At 600 and 900 K it is still rising at one of those limits."]}, "run_times": {"this_property": ["r²SCAN+SOC single point with band energies, 9 runs (20 atoms, 24 k-points): from 14 s (bands at 15 k-points) to 45 s (bands at 63 k-points) on 16 vCPUs, summing to 4.9 min.", "Gaussian-process model of a hybrid's correction to the bands, 4 runs: 2 to 3 s each on 4 vCPUs (AMD EPYC), summing to 10 s.", "HSE06+SOC single point with band energies, 6 runs (20 atoms, 12 k-points, light settings): from 1.7 min to 2.8 min (both of those: bands at 6 k-points) on 32 vCPUs (Intel Xeon), summing to 13 min.", "BoltzTraP2, band interpolation and Boltzmann transport (20 atoms, 22 bands, 304 irreducible k-points): 5 s on 4 vCPUs (AMD EPYC).", "BoltzTraP2, band interpolation and search for valleys (20 atoms, 22 bands, 304 irreducible k-points): 2 s on 4 vCPUs (AMD EPYC).", "Together these used 8.5 vCPU-hours."]}}